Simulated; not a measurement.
{"formula": "CsZnCmS3", "space_group": "Cmcm", "property": "refractive index and optical absorption", "method": {"name": "r²SCAN+rVV10 by independent particles, moved to HSE06's gap, without excitons, local fields, phonons or spin–orbit coupling", "program": "dft", "known_error": "We have no test on magnets, and in our tests on 54 other crystals with direct gaps over 1.2 eV, it missed the refractive index measured below the gap by 3% on average."}, "notes": ["In a magnet one shift for all transitions is crude, and those within an ion's own shell, which colour many such crystals, are missing. If p, d or f levels of Cm form a band edge, spin–orbit coupling mixes them, which can brighten a weak or forbidden transition, though not one that parity forbids, and can shrink the spread between polarisations. r²SCAN+rVV10 misplaces the f levels of Cm, so the transitions from or to them are unreliable.", "Spin–orbit coupling, which is left out, narrows the band gap by an estimated 0.16 eV, and may move the onsets by as much.", "The onsets share the error of HSE06's gap. We have no test on such magnets, and in our tests on four magnetic dioxides of actinides HSE06 missed the measured gap by 0.3 eV on average.", "The remaining notes are on the crystal's structure and ground state.", "Nearly all the compounds of Cm from which the hull is built are copies of like elements' compounds, so a missing competing phase is likelier than usual.", "The gap in r²SCAN+rVV10 is typically 20 to 30% too narrow, by our tests.", "With spin–orbit coupling a gap in r²SCAN+rVV10 is usually too narrow, so it needn't be nearer the real one than the gap without.", "r²SCAN+rVV10 can choose the wrong magnetic order, or give one to a crystal that really has none."], "structure": {"cell": {"a": 4.051, "b": 15.24, "c": 10.72}, "sites": [["Cs", "4c", 0, 0.2615, 0.25], ["Zn", "4c", 0, 0.5415, 0.25], ["Cm", "4a", 0, 0, 0], ["S", "4c", 0, 0.95, 0.25], ["S", "8f", 0, 0.3822, 0.5647]], "relaxed_in": "r²SCAN+rVV10", "starting_structure": "a guess, made by putting other elements into another crystal's structure, with its cell estimated from like compounds, by learned potentials and a fit to DFT's volumes"}, "values": {"refractive_index_at_long_wavelengths": 2.2, "electronic_permittivity": 4.85, "refractive_index_at_589_nm": 2.3, "refractive_index_at_589_nm_by_polarisation": {"along a": 2.34, "along b": 2.2, "along c": 2.35}, "birefringence_at_long_wavelengths": 0.118, "birefringence_at_589_nm": 0.144, "abbe_number": 17, "onset_of_direct_absorption_at_1_per_μm_eV": 3.73, "onset_above_band_gap_eV": 0.17, "onset_of_direct_absorption_at_10_per_μm_eV": 3.92, "direct_absorption_at_589_nm_per_μm": 0, "efficiency_of_an_ideal_solar_cell_0.5_μm_thick_by_direct_absorption_percent": 0.5}, "ground_state": {"method": "r²SCAN+rVV10", "program": "dft", "energy_above_hull_meV_per_atom": 0, "magnetic_order": "antiferromagnetic"}, "notes_on_the_results": {"notes": ["Every transition is moved up by 0.68 eV, which makes the least direct gap 3.64 eV, as in HSE06. The band gap in HSE06 is 3.56 eV, and without phonons nothing is absorbed between the two.", "The transition across r²SCAN+rVV10's least direct gap is weak: its Kane energy 2|p|²/m is 0.14 eV, as a mean over polarisations (0.43 along a, 0.00 along b and 0.00 along c). The first transition at that point whose mean Kane energy is 1 eV or more lies 0.81 eV higher.", "Some polarisation reaches 1 per μm at 3.67 eV, and at 3.79 eV all of them do, a spread of 0.12 eV. By axis, it is first reached at 3.67 eV along a, 3.79 eV along b and 3.77 eV along c.", "Up to 11 eV, the mean ε₂, smoothed by 0.1 eV, has peaks of 5.3 at 5.2 eV, 6.2 at 6.1 eV and 7.5 at 7.7 eV."]}, "run_times": {"this_property": ["HSE06 single point with band energies (24 atoms, 12 k-points, bands at 11 k-points, spin-polarised): 15 min on 32 vCPUs (Intel Xeon).", "r²SCAN+rVV10 single point with independent-particle optics, 2 runs (24 atoms, 72 k-points, spin-polarised): 93 s (1 k-point for the optics, 99 empty bands) and 77 min (166 empty bands, k·p interpolation between the k-points) on 16 vCPUs (Intel Xeon).", "Together these used 29 vCPU-hours."]}}